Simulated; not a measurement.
{"formula": "TiTaGe2As2", "space_group": "P4mm", "property": "optical response and colour of a metal", "method": {"name": "r²SCAN", "program": "dft", "known_error": "In our tests on 21 metals, its reflectance near 633 nm missed the measured one by 4 percentage points in the median, but by 19 to 28 in copper, TiN and AuAl₂, and in an earlier test by 38 in VN."}, "notes": ["The spectrum is that of independent particles, without local fields or spin–orbit coupling. The free electrons' damping isn't calculated, but taken as 0.1 eV. The transitions between bands are smeared by 0.1 eV, and their lifetimes, which would smooth peaks and dips, are left out.", "A reflectance is a flat surface's at normal incidence, and the colour is that of its mirror reflection in daylight. They and ε are means over polarisations. The film is free-standing and has that mean ε, and the sunlight is AM1.5G. The sphere is far smaller than the wavelength, and a value for a range is a mean over photon energy.", "The lowest plasmon is taken as the first energy at which ε₁ rises through zero with an ε₂ under 2, or under 5 if that zero is sharp. The strongest peak of energy loss can lie far higher. Over 8 eV ε₁ often grazes zero, so the plasmon can be many eV wide, and another zero could have counted. Its energy hasn't been tested against measurement."], "structure": {"cell": {"a": 3.562, "c": 7.905}, "sites": [["Ti", "1a", 0, 0, 0], ["Ta", "1b", 0.5, 0.5, 0.4701], ["Ge", "2c", 0.5, 0, 0.7363], ["As", "1a", 0, 0, 0.3397], ["As", "1b", 0.5, 0.5, 0.1207]], "relaxed_in": "r²SCAN", "starting_structure": "a calculated one from the Open Quantum Materials Database"}, "values": {"unscreened_plasma_energy_of_free_electrons_eV": 3.52, "least_unscreened_plasma_energy_over_polarisations_eV": 1.87, "polarisation_of_plasmon_and_onset": "across c", "lowest_plasmon_eV": 19.48, "interband_onset_eV": null, "reflectance_percent": {"450 nm": 51, "550 nm": 48, "633 nm": 48, "650 nm": 47}, "permittivity_at_633_nm": {"ε1": 18, "ε2": 17}, "interband_ε2": {"0.5 eV": 26, "0.75 eV": 19, "1 eV": 17, "1.25 eV": 16, "1.5 eV": 14, "2 eV": 17, "3 eV": 27, "5 eV": 16}, "colour_CIELAB": {"L*": 75, "a*": 0, "b*": -3, "C*": 3}, "sunlight_absorbed_by_an_opaque_piece_percent": 51, "daylight_through_a_10_nm_film_percent": 20, "width_of_hyperbolic_range_eV": 0.0, "absorption_of_a_small_sphere_in_water_um2_per_um3": {"400 to 700 nm": 6.6, "700 to 1350 nm": 4.3}, "mean_interband_ε2_from_800_to_2500_nm": 18}, "ground_state": {"method": "r²SCAN", "program": "dft", "energy_above_hull_meV_per_atom": 62, "magnetic_order": "none"}, "notes_on_the_results": {"notes": ["The free electrons' plasma energy is 3.52 eV (4.1 across c and 1.9 along c). The plasmon is given for light polarised across c, where the crystal conducts best. That polarisation's ε₁ first rises through zero at 0.87 eV, but with an ε₂ of 21 that is too damped to count as a plasmon. The lowest zero that is sharp, or has little loss, is the plasmon at 19.48 eV.", "Up to 8 eV, the mean ε₂ of the transitions between bands has a local peak of 27 at 3.1 eV. For light polarised across c, the ε₂ of the transitions between bands is already over 1 at 0.3 eV, the lowest energy that is looked at, so no onset is given. A clear window, in which it stays under 1 just above the plasmon, is looked for only where the plasmon lies under 5 eV.", "At 633 nm, depending on the polarisation, it reflects 46% across c and 50% along c, a contrast of 4 points.", "The absorption of a small sphere of it in water has no strong, clear peak between 0.5 and 5 eV, but rises to 32 μm² per μm³ by 5 eV. The sphere's plasmon needs ε₁ near −3.5 and a small ε₂.", "From 0.36 eV to 0.86 eV, ε₁ is negative for one polarisation and positive for another, and that is the widest of several such stretches. But to count as hyperbolic it has to be larger in size than ε₂ in both, and no such range is 0.05 eV wide. Within that stretch it comes nearest at 0.61 eV, where ε is −21 + 31i across c and 15 + 21i along c."]}, "run_times": {"this_property": ["r²SCAN single point with independent-particle optics (6 atoms, 576 k-points, 83 bands, k·p interpolation between the k-points): 53 s on 4 vCPUs (AMD EPYC)."]}}